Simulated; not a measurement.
{"formula": "HfNb5Mo6", "space_group": "Immm", "property": "relaxed structure and formation energy", "method": {"name": "r²SCAN", "program": "dft", "known_error": "On alloys and other crystals with few anions or none in our tests, it missed measured formation enthalpies by 0.05 eV per atom and volumes by 1.5% on average. Its competing phases and elements may have used any of our builds. Put on one zero, their energies agreed within 0.13 meV per atom in nine of ten, but about one magnetic run in fifty ended in another state."}, "notes": ["A learned potential took the relaxation's first steps, and DFT finished it. No distortion of lower symmetry was looked for, except any that an order of spins or orbitals brings, so the crystal may be unstable against one.", "The values with spin–orbit coupling rest on a further run, with no atom moved. All the others leave it out.", "The hull is built from a list of measured and predicted phases of these elements, in the same method. Most of those were relaxed by a learned potential and then loosely by DFT, which in a few left the potential's cell as it was.", "In our tests the cohesive energies of 22 transition metals missed by 0.4 eV per atom on average, and a compound carries its elements' errors in proportion.", "The states at the Fermi level are averaged over about 0.1 eV.", "A label such as Nb1 counts that element's sites, in the structure's order.", "The formation energy is relative to hcp Hf, bcc Nb and bcc Mo.", "Our list of phases has no other structure of this formula, so none was compared."], "values": {"formation_energy_eV_per_atom": -0.098, "energy_above_hull_meV_per_atom": 37, "cohesive_energy_eV_per_atom": 6.12, "band_gap_eV": 0.0, "states_at_fermi_level_per_eV_per_atom": 0.71, "unenhanced_sommerfeld_coefficient_mJ_per_K2_per_mol_of_atoms": 1.68, "density_g_per_cm3": 9.99, "volume_Å3_per_atom": 16.89, "magnetic_order": "none", "formation_energy_with_spin_orbit_eV_per_atom": -0.099, "band_gap_with_spin_orbit_eV": 0.0, "states_at_fermi_level_with_spin_orbit_per_eV_per_atom": 0.71, "dimensions_of_bonding": 3, "is_polar": false, "nearest_neighbours_Å": {"Nb–Mo": 2.77, "Hf–Mo": 2.82}, "neighbours": {"Hf": "8 Mo (4 at 2.82 and 4 at 2.83 Å) and 6 Nb at 3.23 Å", "Nb1": "8 Mo (4 at 2.78 and 4 at 2.81 Å), 4 Nb at 3.23 Å and 2 Hf at 3.23 Å", "Nb2": "8 Mo (4 at 2.78 and 4 at 2.79 Å) and 6 Nb at 3.23 Å", "Nb3": "8 Mo (2 at 2.77 and 6 at 2.81 Å), 2 Hf at 3.23 Å and 4 Nb at 3.23 Å", "Mo1": "6 Nb (4 at 2.78 and 2 at 2.81 Å), 2 Hf at 2.82 Å and 6 Mo (1 at 3.16, 4 at 3.25 and 1 at 3.31 Å)", "Mo2": "7 Nb at 2.77 to 2.81 Å, 1 Hf at 2.83 Å and 6 Mo at 3.19 to 3.27 Å"}, "lowest_mixture_of_other_formulas": [{"formula": "Nb5Mo4", "space_group": "P-3m1", "share_of_atoms": 0.75, "formation_energy_eV_per_atom": -0.125, "structure_is_by_analogy": true}, {"formula": "HfMo2", "space_group": "Fd-3m", "share_of_atoms": 0.25, "formation_energy_eV_per_atom": -0.166, "structure_is_from": "the Materials Project"}], "energy_above_that_mixture_meV_per_atom": 37}, "structure": {"cell": {"a": 4.573, "b": 6.47, "c": 13.698}, "sites": [["Hf", "2a", 0, 0, 0], ["Nb", "2d", 0.5, 0, 0.5], ["Nb", "4i", 0, 0, 0.3331], ["Nb", "4j", 0.5, 0, 0.1662], ["Mo", "4h", 0, 0.2443, 0.5], ["Mo", "8l", 0, 0.2528, 0.1689]], "relaxed_in": "r²SCAN", "before_relaxation": {"source": "a calculated one from the Alexandria database", "space_group": "Immm", "cell": {"a": 4.607, "b": 6.49, "c": 13.724}, "sites": [["Hf", "2a", 0, 0, 0], ["Nb", "2d", 0.5, 0, 0.5], ["Nb", "4i", 0, 0, 0.3329], ["Nb", "4j", 0.5, 0, 0.1662], ["Mo", "4h", 0, 0.2449, 0.5], ["Mo", "8l", 0, 0.2525, 0.1686]]}}, "notes_on_the_results": {"notes": ["No lower state came from starting with parallel or opposed spins."]}, "run_times": {"relaxation_and_ground_state": ["The learned potential PET-MAD, first guess at the structure, which DFT may not use (12 atoms): 15 s on 4 vCPUs (AMD EPYC).", "r²SCAN single point, 8 runs (12 atoms): from 13 s (160 k-points, light settings) to 27 s (160 k-points, spin-polarised, light settings) on 4 vCPUs (AMD EPYC), summing to 2.8 min.", "r²SCAN single point, 3 runs: from 11 s (12 atoms, 480 k-points) to 19 s (24 atoms, 80 k-points, spin-polarised, light settings) on 16 vCPUs (AMD EPYC), summing to 41 s.", "r²SCAN relaxation, 2 runs (12 atoms, 5 steps): 12 s (192 k-points) and 15 s (480 k-points) on 16 vCPUs (AMD EPYC).", "r²SCAN single point with band energies (12 atoms, 240 k-points, bands at 193 k-points): 9 s on 16 vCPUs (AMD EPYC).", "r²SCAN single point with density of states (12 atoms, 135 k-points, 1,080-point k-mesh for the density of states): 13 s on 16 vCPUs (AMD EPYC).", "r²SCAN+SOC single point with density of states (12 atoms, 135 k-points, 1,080-point k-mesh for the density of states): 42 s on 16 vCPUs (AMD EPYC).", "Together these used 47 vCPU-minutes."]}}